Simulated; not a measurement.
{"formula": "CdC6O4Cl2·3H2O", "space_group": "C2/c", "property": "Seebeck coefficient against doping and temperature", "of": {"carriers": "holes"}, "method": {"name": "Boltzmann equation at a constant relaxation time, on r²SCAN's bands with spin–orbit coupling and without rVV10", "program": "The DFT code and BoltzTraP2 26.3.1", "known_error": "In our only tests with gaps over 1 eV in r²SCAN, on three oxides and TiCoSb, whose gaps reach 2.2 eV, it fell short of all 14 measured coefficients, typically by a third. Our checks add no k-points between the lines that a note describes, so a value can occasionally be off by several times what they show, above all where many bands cross near an edge, as in a supercell."}, "notes": ["Each mass is that of one parabolic band with as many holes and the same conductivity or Seebeck coefficient. Those are of the holes alone, and count the undoped crystal's own among them.", "The values without an axis are for grains of all orientations side by side. In so low a symmetry the axes are the conductivity's principal ones, which are found anew at each doping and temperature.", "While one sign of carrier conducts, the coefficient depends on how the relaxation time changes with energy, and not on its length. The second set of values has scattering in proportion to the density of states, which in doped crystals missed measurements by more, nearly always falling short, and sometimes had the wrong sign.", "The highest power factor is sought among the dopings of 10¹⁷ to 10²¹ per cm³ that give the coefficient the carriers' own sign, and leave the Fermi level within 0.5 eV of the gap.", "Doping only moves the Fermi level in the static crystal's bands, which is crude at 10²¹ per cm³. Phonon drag and polarons are left out, and whether the crystal can be so doped or so heated isn't calculated.", "The remaining notes are on the crystal's structure and ground state.", "The gap of an oxide of Zn, Cd, In or tetravalent Sn in r²SCAN+rVV10 is often half the real one."], "caution": "Some of these results are doubtful; see the notes after them.", "structure": {"cell": {"a": 4.727, "b": 14.462, "c": 14.026, "beta": 91.37}, "sites": [["Cd", "4e", 0, 0.1089, 0.25], ["H", "8f", 0.1244, 0.2004, 0.7896], ["H", "8f", 0.1015, 0.4981, 0.8552], ["H", "8f", 0.1839, 0.0706, 0.6929], ["C", "8f", 0.0369, 0.3197, 0.4813], ["C", "8f", 0.0624, 0.2462, 0.4178], ["C", "8f", 0.2006, 0.325, 0.5655], ["O", "4e", 0, 0.8386, 0.25], ["O", "8f", 0.0995, 0.2331, 0.1533], ["O", "8f", 0.1644, 0.3837, 0.6298], ["O", "8f", 0.2155, -0.0065, 0.173], ["Cl", "8f", 0.2239, 0.4014, 0.0405]], "relaxed_in": "r²SCAN+rVV10", "starting_structure": "a measured one from the Crystallography Open Database"}, "values": {"net_doping_per_cm3": [1e+18, 1e+19, 1e+20, 1e+21], "seebeck_coefficient_microvolt_per_K": {"300 K": [707, 508, 309, 111], "600 K": [752, 554, 355, 153], "900 K": [717, 571, 373, 169]}, "seebeck_coefficient_with_scattering_by_density_of_states_microvolt_per_K": {"300 K": [714, 516, 315, 100], "600 K": [748, 550, 351, 147], "900 K": [731, 571, 372, 170]}, "seebeck_coefficient_by_axis_microvolt_per_K": {"best conducting": {"300 K": [708, 509, 310, 108], "600 K": [751, 553, 354, 151], "900 K": [748, 569, 370, 166]}, "second": {"300 K": [710, 512, 313, 121], "600 K": [758, 560, 361, 158], "900 K": [764, 578, 379, 175]}, "third": {"300 K": [679, 481, 282, 88], "600 K": [730, 532, 333, 135], "900 K": [138, 548, 360, 161]}}, "conductivity_over_relaxation_time_1e18_per_ohm_m_s": {"300 K": [0.0052, 0.052, 0.51, 5.0], "600 K": [0.0047, 0.047, 0.47, 4.5], "900 K": [0.0045, 0.042, 0.41, 3.9]}, "conductivity_over_relaxation_time_by_axis_1e18_per_ohm_m_s": {"best conducting": {"300 K": [0.01, 0.1, 1.0, 9.7], "600 K": [0.0091, 0.091, 0.91, 8.6], "900 K": [0.0085, 0.08, 0.79, 7.4]}, "second": {"300 K": [0.0047, 0.047, 0.46, 4.6], "600 K": [0.0044, 0.044, 0.44, 4.3], "900 K": [0.0043, 0.04, 0.4, 3.8]}, "third": {"300 K": [0.00083, 0.0082, 0.08, 0.64], "600 K": [0.00061, 0.0061, 0.06, 0.52], "900 K": [0.00081, 0.005, 0.049, 0.43]}}, "undoped_seebeck_coefficient_microvolt_per_K": {"600 K": null, "900 K": 302}, "undoped_seebeck_coefficient_with_scattering_by_density_of_states_microvolt_per_K": {"600 K": 414, "900 K": 433}, "undoped_seebeck_coefficient_by_axis_microvolt_per_K": {"best conducting": {"600 K": null, "900 K": 608}, "second": {"600 K": null, "900 K": -640}, "third": {"600 K": 1039, "900 K": 774}}, "undoped_conductivity_over_relaxation_time_1e18_per_ohm_m_s": {"600 K": 1.5e-05, "900 K": 0.0016}, "undoped_conductivity_over_relaxation_time_by_axis_1e18_per_ohm_m_s": {"best conducting": {"600 K": 2.1e-05, "900 K": 0.0023}, "second": {"600 K": 1.4e-05, "900 K": 0.0013}, "third": {"600 K": 9.3e-06, "900 K": 0.0011}}, "undoped_carriers_of_each_sign_per_cm3": {"600 K": 1900000000000000.0, "900 K": 2.5e+17}, "fermi_level_below_the_valence_band_top_eV": {"300 K": [-0.17, -0.11, -0.05, 0.04], "600 K": [-0.36, -0.25, -0.12, 0.02], "900 K": [-0.57, -0.4, -0.22, -0.01]}, "conductivity_mass_in_electron_masses": {"300 K": [5.5, 5.5, 5.5, 5.6], "600 K": [6.0, 6.0, 6.0, 6.3], "900 K": [6.8, 6.8, 6.8, 7.3]}, "seebeck_mass_in_electron_masses": {"300 K": [5.2, 5.2, 5.1, 4.1], "600 K": [3.7, 3.7, 3.7, 3.1], "900 K": [2.8, 2.8, 2.8, 2.4]}, "highest_power_factor_over_relaxation_time_1e10_W_per_m_K2_s": {"300 K": 7.3, "600 K": 11, "900 K": 11}, "doping_at_that_power_factor_per_cm3": {"300 K": 5e+20, "600 K": 7e+20, "900 K": 8e+20}, "seebeck_coefficient_at_that_power_factor_microvolt_per_K": {"300 K": 176, "600 K": 187, "900 K": 193}, "gap_of_these_bands_eV": 1.37}, "ground_state": {"method": "r²SCAN+rVV10", "program": "dft", "energy_above_hull_meV_per_atom": 218, "magnetic_order": "none"}, "notes_on_the_results": {"notes": ["The undoped crystal's own electrons and holes change the coefficient by 10 μV/K or more up to 10¹⁸ per cm³ at 900 K, and the second set's often at heavier doping and lower temperature too. Those values hang on the gap, and on giving electrons and holes the same relaxation time. r²SCAN usually makes a gap too narrow. HSE06 gives these bands a gap of 2.11 eV.", "The holes are so heavy that they may hop rather than move in bands, which the calculation assumes.", "The bands have a gap of 1.37 eV, against a gap of 1.37 eV without spin–orbit coupling.", "The sums count the calculated bands' states within 1.2 eV of the band edges, with BoltzTraP2's limit on the Fermi function's argument (fd._FD_XMAX) set to 60. For the second set, our script finds the mean squared velocity at each energy in bins of 0.005 meV, on up to eight randomly shifted k-meshes.", "BoltzTraP2 interpolated the bands from 614 k-points that symmetry leaves distinct, and misses further points near the edges by about 1 meV. The crystal's lattice planes lie up to 14.0 Å apart, so each k-point near a band edge was put on a line of 16 across the zone, at right angles to those planes. As a check, the sums were repeated with lines of half as many, and with a Fourier series that is smoother from one line to the next, each time with other random shifts. That changes the given tables of Seebeck coefficients and conductivities by 4% or less, with a coefficient's size taken as at least 86 μV/K and at most 500. Any that it changes by over 5%, or doesn't give, is null, as is an axis's coefficient wherever its conductivity is. So is any mass or power factor that rests on one, or itself changes by over 10%, or whose best doping isn't settled.", "The undoped values hang on the gap, and the coefficient above all on the assumption that electrons and holes have the same relaxation time. At 600 K they hold only for a perfect crystal, since a real one's defects can outnumber so few carriers. At 300 K so few carriers cross the gap that they aren't given.", "The remaining notes are on the crystal's structure and ground state.", "Its volume ends 5% smaller than in the measured structure from which it began. The calculation leaves out thermal and zero-point expansion."]}, "run_times": {"this_property": ["r²SCAN single point, 2 runs (44 atoms): 7 s (24 k-points) and 19 s (80 k-points) on 16 vCPUs (AMD EPYC).", "r²SCAN single point with band energies, 3 runs (44 atoms, 24 k-points): from 14 s (bands at 56 k-points) to 15 s (bands at 48 k-points) on 16 vCPUs (AMD EPYC), summing to 43 s.", "r²SCAN+SOC single point with band energies, 2 runs (44 atoms, 24 k-points): 46 s (bands at 28 k-points) and 2.4 min (bands at 131 k-points) on 16 vCPUs (Intel Xeon).", "r²SCAN+SOC single point with band energies, 3 runs (44 atoms, 24 k-points, bands at 167 k-points): 4.8 to 7.3 min each on 16 vCPUs (Intel Xeon), summing to 17 min.", "BoltzTraP2, band interpolation and Boltzmann transport, 3 runs (44 atoms, 6 bands): from 5 s (310 irreducible k-points) to 12 s (614 irreducible k-points) on 4 vCPUs (AMD EPYC), summing to 25 s.", "Together these used 5.8 vCPU-hours."]}}